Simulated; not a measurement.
{"formula": "TiNbZn2", "space_group": "P4/mmm", "property": "orbital make-up of the electronic states", "method": {"name": "r²SCAN, with Löwdin's projections of the states", "program": "our DFT code", "known_error": "In our tests on 61 crystals, our DFT code and VASP agreed within 0.05 eV on a centre and 1 point on a share nine times in ten, but another choice of orbitals often changes a share by 10 to 60% of itself, and typically moves a centre by 0.1 eV, or by 0.3 for an early metal's d and 0.7 for a metal's p."}, "notes": ["Our DFT code projects the states on free atoms' orbitals, made orthogonal by Löwdin's method, and our own script averages over energy, so counts and shares are approximate.", "A shell's centre is the mean energy of the middle 80% of its filled states, over all its element's atoms, and its marks are the means around their 10% and 90% points. Its count includes its share of the bonds, so a formally empty shell has one too.", "In our tests against measurement (in arXiv:1505.05245 and arXiv:2007.11150), r²SCAN put the d states of Zn and Cd 1.6 to 3.2 eV too high.", "Energies are from the Fermi level, and states are counted down to −17 eV. A shell may have gaps between its marks, so its centre is a mean and needn't be a level. Weight in a distant band can pull a mark far out, and the centre too.", "Densities of states are of both spins, and are converged to about 5%, except beside narrow peaks and in dips. Those at the Fermi level are averaged over about 0.1 eV, so beside a steep edge they take in its tail.", "The rest of the states lies in shells that aren't named, such as most elements' outer s, or in no orbital, as between the atoms. Most metals' empty p shells aren't projected on, so their neighbours' counts and shares take in part of that weight."], "caution": "The crystal's structure or ground state is in some doubt; see the notes after the results.", "structure": {"cell": {"a": 3.983, "c": 3.904}, "sites": [["Ti", "1a", 0, 0, 0], ["Nb", "1c", 0.5, 0.5, 0], ["Zn", "2e", 0, 0.5, 0.5]], "relaxed_in": "r²SCAN", "starting_structure": "a calculated one from the Alexandria database"}, "values": {"filled_shells": {"Ti 3d": {"electrons_per_atom": 3.0, "centre_eV": -1.45, "lower_mark_eV": -4.3, "upper_mark_eV": -0.3}, "Nb 4d": {"electrons_per_atom": 5.0, "centre_eV": -1.68, "lower_mark_eV": -4.9, "upper_mark_eV": -0.4}, "Zn 3d": {"electrons_per_atom": 9.9, "centre_eV": -7.2, "lower_mark_eV": -7.5, "upper_mark_eV": -6.9}}, "states_at_the_fermi_level_per_eV_per_atom": 0.59, "mean_states_per_eV_per_atom_in_ranges_from_the_fermi_level": {"−1.5 to 0 eV": 0.91, "−0.3 to 0 eV": 0.6, "0 to 0.3 eV": 0.53, "0 to 1.5 eV": 0.53}, "shares_at_the_fermi_level_percent": {"Ti 3d": 51, "Nb 4d": 33, "Zn 3d": 1, "the rest": 14}, "states_at_the_fermi_level_per_eV_per_atom_of_its_element": {"Ti 3d": 1.21, "Nb 4d": 0.78, "Zn 3d": 0.017}}, "ground_state": {"method": "r²SCAN", "program": "our DFT code", "energy_above_hull_meV_per_atom": 31, "magnetic_order": "antiferromagnetic", "kind_of_order_is_decided_in_this_method": false}, "notes_on_the_results": {"notes": ["Within 1.5 eV of the Fermi level the density of states, per eV and atom and averaged over about 0.1 eV, is highest (1.05) at −0.55 eV. It stays above half of that from −2.23 to +0.18 eV, which reaches beyond those 1.5 eV. Within 1.5 eV of the Fermi level it is lowest (0.47) at +0.30 eV.", "The remaining notes are on the crystal's structure and ground state.", "The magnetic order is undecided, since the lowest states are too close to rank with confidence. Only some starts reach its moments, and DFT often gives such a metal moments that the real one lacks, so this one's may not be real."]}, "run_times": {"this_property": ["Our DFT code, r²SCAN single point with density of states (8 atoms, 405 k-points, 2,601-point k-mesh for the density of states, spin-polarised): 23 s on 16 vCPUs (AMD EPYC)."]}}